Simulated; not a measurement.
{"formula": "Gd2Sn2O7", "space_group": "Fd-3m", "property": "Raman spectrum", "method": {"name": "harmonic modes at Γ, from force constants by displacements in r²SCAN, and Raman tensors by perturbation theory in PBEsol, with Placzek's formula for a powder's areas at 532 nm and 300 K, off resonance", "program": "The DFT code, with our own scripts for the modes, their symmetries and their areas", "known_error": "In our tests on 11 magnets with a gap, ten of them with a U, half of 62 measured Raman lines were met within 1.2%, and nine in ten within 3.8%."}, "notes": ["Strongest means of largest area. Widths aren't calculated, and a narrow line may stand taller.", "At third order the DFT code takes a magnet only in a GGA without a U, whose gap is usually far too narrow, and the response may then be several times too large. So the lines' areas, the permittivity and any longitudinal frequency are unsettled, and nothing that rests on them counts as a value.", "The magnetic order has less symmetry than the atoms, and the modes are averaged over its domains, so any splitting that it causes is left out.", "Scattering by magnons is left out.", "The values leave out spin–orbit coupling.", "The remaining notes are on the crystal's structure and ground state.", "The gap in r²SCAN is typically 20 to 30% too narrow, by our tests.", "r²SCAN can choose the wrong magnetic order, or give one to a crystal that really has none."], "caution": "Some of these results are doubtful; see the notes after them.", "structure": {"origin_choice": 2, "cell": {"a": 10.478}, "sites": [["Gd", "16c", 0, 0, 0], ["Sn", "16d", 0.5, 0.5, 0.5], ["O", "8a", 0.125, 0.125, 0.125], ["O", "48f", 0.4144, 0.125, 0.125]], "relaxed_in": "r²SCAN", "starting_structure": "a calculated one from the Materials Project"}, "values": {"lines_allowed_by_symmetry": 6, "strongest_line_cm-1": null, "strongest_line_percent_of_area": null, "strongest_line_efficiency_1e-9_per_cm_per_sr": null, "total_efficiency_1e-9_per_cm_per_sr": null, "lines": [{"frequency_cm-1": 305, "symmetry": "T2g", "area_percent_of_strongest": null, "kinetic_energy_and_motion": "O 100%"}, {"frequency_cm-1": 344, "symmetry": "Eg", "area_percent_of_strongest": null, "kinetic_energy_and_motion": "O 100%"}, {"frequency_cm-1": 405, "symmetry": "T2g", "area_percent_of_strongest": null, "kinetic_energy_and_motion": "O 100%"}, {"frequency_cm-1": 492, "symmetry": "A1g", "area_percent_of_strongest": null, "kinetic_energy_and_motion": "O 100%"}, {"frequency_cm-1": 529, "symmetry": "T2g", "area_percent_of_strongest": null, "kinetic_energy_and_motion": "O 100%"}, {"frequency_cm-1": 733, "symmetry": "T2g", "area_percent_of_strongest": null, "kinetic_energy_and_motion": "O 100%; stretches Sn–O"}], "optical_modes_by_where_symmetry_allows_them": {"Raman": "A1g + Eg + 4T2g", "infrared": "7T1u", "neither Raman nor infrared": "3A2u + 3Eu + 2T1g + 4T2u"}, "mean_electronic_permittivity_in_PBEsol": null}, "ground_state": {"method": "r²SCAN", "program": "dft", "energy_above_hull_meV_per_atom": 0, "magnetic_order": "antiferromagnetic"}, "notes_on_the_results": {"notes": ["By the unsettled areas, the line of largest area, at 305 cm⁻¹ and of symmetry T2g, has an efficiency of 175 × 10⁻⁹ per cm and steradian, and 36% of the area of all the lines. Together, they have 491 in the same unit.", "The line at 492 cm⁻¹ is 99% as strong as the strongest, so a small error could make them change places.", "With a least direct gap of only 2.91 eV in PBEsol, the Raman strengths are rough, and in our test a gap of 1.2 eV gave ZnO the wrong strongest line. They grow fast as a gap narrows, so any error in the gap shows in them, and a laser of 2.33 eV that is near the real gap, or above it, gives other strengths, by resonance.", "A separate calculation of its harmonic spectrum, by frozen waves, found no imaginary mode at its own wavevectors."]}, "run_times": {"this_property": ["r²SCAN finite-difference Γ-point phonons with their ground state (22 atoms, 3×3×3 k-mesh, spin-polarised): 7.0 min on 16 vCPUs (AMD EPYC).", "PBEsol single point, 3 runs (22 atoms, spin-polarised): from 12 s (3×3×3 k-mesh) to 31 s (5×5×5 k-mesh) on 4 vCPUs (AMD EPYC), summing to 57 s.", "PBEsol DFPT Raman tensors and χ⁽²⁾ with their ground state (22 atoms, 3×3×3 k-mesh, 4×4×4 k-mesh for the field's response in a reduced basis, spin-polarised): 35 min on 16 vCPUs (AMD EPYC).", "PBEsol single point with band energies, 2 runs (22 atoms, 5×5×5 k-mesh, spin-polarised): 14 s (bands at 18 k-points) and 15 s (bands at 53 k-points) on 16 vCPUs (AMD EPYC).", "Together these used 11 vCPU-hours."]}}